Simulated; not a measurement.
{"fragment": "SiCH3", "formula": "SiCH3", "covered_by": "Si*, 14 in the cell, or 13.4 a nm²", "face": "δ-Ni₂Si(100)", "about": "Part of a network of reactions for the thermal atomic layer deposition of Ni2Si on itself. The slab was cut from the crystal at rev-vdW-DF2's lattice (a = 5.016, b = 3.715, c = 7.040 Å), and is 6.9 Å thick, with its lowest 44% of atoms held and Ni outermost. In rev-vdW-DF2 it had the lowest surface energy, by only 1 to 3%, of 57 endings of 9 low-index faces that aren't polar, each in its smallest cell, at chemical potentials midway between those of the film's equilibria with its two neighbouring solids. In rev-vdW-DF2's tests of this slab with Cl, CO and an adatom, a finer k-mesh than the energies' moved an energy of adsorption by up to 0.007 eV (0.5%), a wider cell (where the site was the same) by 0.009 eV (0.7%), and more held layers by 0.07 eV (5.0%), where the percentages are of those energies' mean size. The film is taken to be this form of the crystal, though it may grow in another, or be amorphous.", "method": "Plane-wave PAW DFT in our DFT code. rev-vdW-DF2 made the structures and vibrations, from starts that learned potentials proposed, and r²SCAN+rVV10, optB88-vdW and RPBE are single points on those structures. optB88-vdW is close kin to rev-vdW-DF2, so their agreement shows little. RPBE has no dispersion, so it binds large fragments too weakly, to the slab and to each other. A star marks what is adsorbed. Energies are electronic, with no zero-point energy unless they say so. PET-MAD ran with D3 dispersion. The slab is Ni48Si24, with its lowest 32 atoms held, in a cell of 1.05 nm² by 25 Å, with a dipole correction. Its k-mesh is 2×2 shifted for structures and 3×3 for energies, which are extrapolated from a Gaussian smearing of 0.2 eV. Each energy had a search for lower electronic states. rev-vdW-DF2's also tested for a magnet, and the other methods have spin only where it found one. In a bond or a structure the slab's atoms are marked (s) and the layer's (l), and z is from the slab's highest atom under the layer alone. Atoms count as bonded within 1.22 times the sum of their covalent radii plus 0.1 Å, and hollows of different stacking aren't told apart. Wavenumbers are with the slab held still, so by the reduced mass the stretch of a bond to one of its atoms is too low, by up to about half where that atom is much the lighter. The layer is held still too, so the stretch of a heavy atom's bond to one of its light atoms can be several times too low. The layer serves as the surface. Its atoms stay near their places in the lowest arrangement found in which all touch the slab, and none of the slab's moves by over about 1.8 Å. Each energy is taken against that layer alone. Whatever the equation names is added to the whole layer. Whether such a layer would form, or last at a process's temperature, isn't tested here.", "the_layer_alone_in_rev-vdW-DF2": {"copies_by_their_bonds": {"Si to 2 Ni": 4, "Si to 3 Ni and 2 Si": 4, "Si to 2 Ni and 1 Si": 2, "Si to 3 Ni and 1 Si": 2, "Si to 1 Ni": 2}, "contacts_of_bonding_length_between_copies": {"Si–Si": 18}}, "known_errors": ["Against 9 binding energies of H, O and small molecules on Ru, Rh and Ir, derived from measurements, the mean absolute error was 0.33 eV (29% of the mean size) in rev-vdW-DF2, 0.49 (43%) in r²SCAN+rVV10, 0.33 (29%) in optB88-vdW and 0.29 (25%) in RPBE. In rev-vdW-DF2, all of them were too strong. RPBE's error is mostly that of NH₃ and two alkanes, which it binds too weakly or not at all. In rev-vdW-DF2, 7 differences between them of over 0.2 eV (0.61 on average) were 25% off, and 100% had the right sign. So rev-vdW-DF2 missed our pass mark (0.2 eV and 25%, with differences under 50% off and 85% right in sign). Trends between faces are barely tested. No measured case had a halogen, a precursor or a large ligand, or was on Mo or a compound.", "That check is of clean faces. Among spectators only two values were checked, water's binding among O on Ru and CO's barrier to burning among O on Rh (with 0.44 of a layer, against the measured 0.5), and the mean absolute error was 0.18 eV (20% of the mean size) in rev-vdW-DF2, 0.33 (37%) in r²SCAN+rVV10, 0.18 (21%) in optB88-vdW and 0.27 (30%) in RPBE. These are too few for a pass.", "A lower arrangement may exist. A fragment that is no step's reactant has seldom had such a start.", "Of 161 random states and tops on covered faces, a search twice as long from another seed found one lower by over 0.1 eV for 29 (18%), by 1.12 eV at most, and only a higher one for 25. It found one for 1 of the 2 that had none.", "In 14 random cases with no spin in the narrower cells, VASP's r²SCAN+rVV10 gave the saddles' heights over their two ends within 0.008 eV of this program's on average (1.0% of their mean size), and 0.04 eV at worst."], "search": "The learned potential PET-MAD relaxed 40 starts, and then 16 changes to the lowest. Another learned potential relaxed the lowest again, with more starts. DFT relaxed 5 of the proposed structures.", "reaction": "CH4(g) + SiH4(g) → SiCH3* + 2.5 H2(g)", "its_energy_eV": {"covered": {"rev-vdW-DF2": -0.24, "r²SCAN+rVV10": -0.26, "optB88-vdW": -0.23, "RPBE": 0.28, "range": "0.54 eV, 214% of their mean size (0.03 eV without RPBE)", "signs": "differ, but only by RPBE's"}, "clean": {"rev-vdW-DF2": -0.78, "r²SCAN+rVV10": -0.89, "optB88-vdW": -0.62, "RPBE": -0.28}}, "rise_from_the_clean_face_eV": {"rev-vdW-DF2": 0.54, "r²SCAN+rVV10": 0.63, "optB88-vdW": 0.4, "RPBE": 0.56, "range": "0.23 eV, 43% of their mean size (0.23 eV without RPBE)", "signs": "agree"}, "in_rev-vdW-DF2": {"bonded": "Si to 1 Ni and 3 Si", "bonded_on_the_clean_face": "Si to 4 Ni and 3 Si", "bonds_to_the_slab_Å": {"Si5–Ni(s)": [2.25], "Si5–Si(l)": [2.39, 2.51, 2.51]}, "own_bonds_Å": {"C1–H2": 1.1, "C1–H3": 1.1, "C1–H4": 1.1, "C1–Si5": 1.89}, "bader_charge_e": 0.25, "bader_charges_e": {"C1": -0.7, "H2": 0.03, "H3": 0.03, "H4": 0.03, "Si5": 0.85}, "work_function_eV": {"the_layer_alone": 4.92, "with_it": 4.61}, "wavenumbers_cm-1": "109 111 161 170 233 302 678 760 765 1220 1393 1394 2937 3019 3024", "structure_Å": "C1 0.00 0.00 3.77; H2 -0.44 0.84 4.34; H3 -0.76 -0.79 3.65; H4 0.85 -0.41 4.33; Si5 0.58 0.61 2.08; Ni(s) 0.54 0.57 -0.17; Si(l) 1.26 -1.49 0.88; Si(l) 2.22 2.34 1.91; Si(l) -1.55 1.18 0.88"}, "run_times": ["a search for a fragment's layers with the learned potential PET-MAD (97 atoms): 3,870 s on 16 vCPUs (AMD EPYC).", "anneals by molecular dynamics, and relaxations with a learned potential, and not DFT (86 atoms): 100 s on one shared H100.", "relaxations with a learned potential, and not DFT, 2 runs (86 to 91 atoms): 1 to 14 s each on one shared H100.", "rev-vdW-DF2 relaxation of a slab in our DFT code, 10 runs (86 to 91 atoms): 52 to 377 s each on 16 vCPUs (AMD EPYC, Intel Xeon).", "rev-vdW-DF2 single point on a slab in our DFT code, with a search for lower electronic states, 5 runs (86 to 91 atoms): 45 to 583 s each on 16 vCPUs (AMD EPYC, Intel Xeon).", "a search for a fragment's poses with the learned potential PET-MAD (91 atoms): 266 s on 16 vCPUs (Intel Xeon).", "r²SCAN+rVV10 single point on a slab in our DFT code, with a search for lower electronic states, 2 runs (86 to 91 atoms): 115 s each on 16 vCPUs (AMD EPYC).", "optB88-vdW single point on a slab in our DFT code, with a search for lower electronic states, 2 runs (86 to 91 atoms): 66 to 111 s each on 16 vCPUs (Intel Xeon).", "RPBE single point on a slab in our DFT code, with a search for lower electronic states, 2 runs (86 to 91 atoms): 58 to 59 s each on 16 vCPUs (AMD EPYC, Intel Xeon).", "rev-vdW-DF2 force constants of an adsorbate by finite differences in our DFT code (91 atoms): 458 s on 16 vCPUs (AMD EPYC)."]}